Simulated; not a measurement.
{"formula": "Ba3SrTa2O9", "space_group": "P-3m1", "property": "surface energy and band edges", "of": {"face": "(0 1 -1 2)", "termination": "half a plane of O, with Ta at 0.50 Å beneath it as cut"}, "method": {"name": "r²SCAN on a slab, with HSE06 for the band edges that are marked so", "program": "dft", "known_error": "In our tests on ten faces, ionisation energies were on average 0.4 eV off in HSE06 and 0.8 in r²SCAN, and up to 1.1 and 1.7 too low (MgO), and seven faces' affinities 0.3 and 0.4 eV off on average, and up to 0.9 and 1.2; the surface energy is untested."}, "notes": ["The cut leaves half of one plane on each side, and a face that ends in a whole plane can have very different values.", "The cut breaks 23.6 Ba–O (2.92 to 3.35 Å), 5.2 Ta–O (2.13 Å) and 2.6 Sr–O (2.38 Å) bonds per nm², for the two new faces together.", "The slab is bare and stoichiometric. A learned potential (PET-OMat) chose its cut and starting positions, from which r²SCAN relaxed it, with its middle held. A reconstruction may have been missed.", "The remaining notes are on the crystal's structure and ground state.", "In a wide-gap oxide of Ti, V, Nb, Ta, Mo or W, the gap in r²SCAN is typically 0 to 15% below the measured edge of absorption, by our tests.", "With spin–orbit coupling a gap in r²SCAN is usually too narrow, so it needn't be nearer the real one than the gap without."], "caution": "Some of these results are doubtful; see the notes after them.", "values": {"surface_energy_J_per_m2": 0.74, "ionisation_energy_eV": 5.49, "electron_affinity_eV": 1.51, "ionisation_energy_hse06_eV": 6.19, "electron_affinity_hse06_eV": 1.22, "gap_at_face_eV": 3.99, "tensile_surface_stress_averaged_over_directions_N_per_m": -0.1, "outer_atoms_move_out_from_slab_middle_A": {"O": 0.2}}, "structure": {"cell": {"a": 5.962, "c": 7.571}, "sites": [["Ba", "1a", 0, 0, 0], ["Ba", "2d", "1/3", "2/3", 0.3108], ["Sr", "1b", 0, 0, 0.5], ["Ta", "2d", "1/3", "2/3", 0.8354], ["O", "3e", 0.5, 0, 0], ["O", "6i", 0.1781, 0.8219, 0.7001]], "relaxed_in": "r²SCAN", "starting_structure": "a calculated one from the Materials Project", "slab": {"atoms": 90, "thickness_A": 18.3, "surface_cell": {"a": 5.96, "b": 12.8, "gamma": 90.0}}}, "ground_state": {"method": "r²SCAN", "program": "dft", "energy_above_hull_meV_per_atom": 0, "magnetic_order": "none"}, "notes_on_the_results": {"notes": ["Relaxing moves O atoms by up to 1.2 Å, so the values are of a face that has rearranged, and may no longer end as it was cut.", "The values leave out spin–orbit coupling, which takes the crystal's gap from 3.99 to 3.88 eV, and can move both band edges."]}, "run_times": {"this_property": ["The learned potential PET-OMat, first guess at the structure, which DFT may not use (15 atoms): 11 s on 4 vCPUs (Intel Xeon).", "The learned potential PET-OMat, screening and relaxations of candidate slabs, 3 runs (at most 128 atoms): from 2.1 min (1 face) to 11 min (12 faces) on 16 vCPUs, summing to 16 min.", "r²SCAN relaxation in a fixed cell, 9 runs (cell with vacuum): from 30 s (45 atoms, 9 k-points, 6 steps) to 2.6 min (90 atoms, 6 k-points, 8 steps) on 16 vCPUs (AMD EPYC), summing to 11 min.", "r²SCAN single point, 14 runs (cell with vacuum): from 18 s (45 atoms, 9 k-points) to 2.4 min (150 atoms, 8 k-points) on 16 vCPUs (AMD EPYC), summing to 13 min.", "r²SCAN single point, 6 runs: from 17 s (15 atoms, 64 k-points) to 77 s (30 atoms, 48 k-points) on 4 vCPUs (AMD EPYC), summing to 4.0 min.", "r²SCAN single point with band energies, 4 runs (cell with vacuum): from 94 s (90 atoms, 8 k-points, bands at 18 k-points) to 4.6 min (150 atoms, 8 k-points, bands at 13 k-points) on 16 vCPUs (AMD EPYC), summing to 11 min.", "r²SCAN single point with band energies (15 atoms, 36 k-points, bands at 1 k-point): 8 s on 4 vCPUs (AMD EPYC).", "HSE06 single point with band energies (15 atoms, 36 k-points, bands at 1 k-point): 21 s on 16 vCPUs (AMD EPYC).", "HSE06 single point, 3 runs (cell with vacuum): from 25 min (60 atoms, 6 k-points) to 31 min (60 atoms, 3 k-points) on 16 vCPUs (AMD EPYC), summing to 86 min.", "HSE06 single point (90 atoms, 3 k-points, cell with vacuum): 57 min on 32 vCPUs (AMD EPYC).", "Together these used 67 vCPU-hours.", "These runs were for 5 cuts of its faces together."]}}